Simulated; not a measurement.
{"formula": "Na5NpS5", "space_group": "C2/m", "property": "Bader charges", "method": {"name": "r²SCAN, with Bader's analysis of the density", "program": "our DFT code", "known_error": "In our tests on over 100 crystals, our DFT code's and VASP's mean charges of an element differed by 0.01 e in the median, and by about 0.3 e at most, in perchlorates, where our DFT code's match a calculation with all the electrons."}, "notes": ["A Bader charge is not an oxidation state: in a salt it's usually smaller, and in an alloy it also counts how the atoms share the space.", "Our own script averages the atoms' charges, and gives any maximum of the density on a bond between two like atoms of a non-metal or metalloid to those atoms.", "The values leave out spin–orbit coupling.", "The remaining notes are on the crystal's structure and ground state.", "A partly filled 5f shell has several states in r²SCAN, and a calculation can end in one that is up to 0.1 eV per atom above the lowest, with another gap and another ranking of the magnetic orders.", "The ground state's moments on neptunium are the spins alone, without the orbital moments that spin–orbit coupling brings. The real moments on neptunium, and their order, may be quite different, or they may vanish.", "r²SCAN puts the filled 5f levels of neptunium too high and the empty ones too low, so the real gap may be much wider than r²SCAN's.", "With spin–orbit coupling a gap in r²SCAN is usually too narrow, so it needn't be nearer the real one than the gap without.", "r²SCAN can choose the wrong magnetic order, or give one to a crystal that really has none."], "structure": {"cell": {"a": 13.022, "b": 5.505, "c": 7.863, "beta": 108.57}, "sites": [["Na", "2a", 0, 0, 0], ["Na", "4i", 0.3091, 0, 0.1786], ["Na", "4i", 0.3202, 0, 0.64], ["Np", "2c", 0, 0, 0.5], ["S", "2d", 0, 0.5, 0.5], ["S", "4i", 0.1418, 0, 0.3329], ["S", "4i", 0.1532, 0, 0.8108]], "relaxed_in": "r²SCAN", "starting_structure": "a calculated one from the Open Quantum Materials Database"}, "values": {"mean_charges_e": {"Na": 0.86, "Np": 2.08, "S": -1.27}, "mean_basin_volumes_Å3": {"Na": 9.8, "Np": 18.4, "S": 37.0}}, "ground_state": {"method": "r²SCAN", "program": "our DFT code", "energy_above_hull_meV_per_atom": 46, "magnetic_order": "antiferromagnetic"}, "notes_on_the_results": {"notes": ["The basins leave out 6% of the cell, where the density is under 0.001 electrons per bohr³."]}, "run_times": {"this_property": ["Our DFT code, r²SCAN single point with Bader charges (22 atoms, 90 k-points, spin-polarised): 2.4 min on 16 vCPUs (Intel Xeon)."]}}